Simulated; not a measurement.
{"formula": "VNi2Pt", "space_group": "I-4m2", "property": "altermagnetism and spin splitting", "method": {"name": "r²SCAN", "program": "dft", "known_error": "Its classing of a given order agreed with a second analysis for all 137 antiferromagnets in our tests, so it is as sure as the calculated order and structure."}, "notes": ["The values leave out spin–orbit coupling."], "caution": "The crystal's structure or ground state is in some doubt; see the notes after the results.", "values": {"is_altermagnet": false, "largest_spin_moment_within_a_sphere_μB": 0.63}, "structure": {"cell": {"a": 3.623, "c": 7.438}, "sites": [["V", "2a", 0, 0, 0], ["Ni", "2b", 0, 0, 0.5], ["Ni", "2c", 0, 0.5, 0.25], ["Pt", "2d", 0, 0.5, 0.75]], "relaxed_in": "r²SCAN", "starting_structure": "a calculated one from the Alexandria database"}, "ground_state": {"method": "r²SCAN", "program": "dft", "energy_above_hull_meV_per_atom": 0, "magnetic_order": "antiferromagnetic"}, "notes_on_the_results": {"notes": ["In the calculated order, spins are opposed in all of the V–V pairs at 3.62 Å and in half at 4.52 Å. The real crystal's pattern can be another.", "It isn't an altermagnet, since a translation takes one spin's atoms to the other's, which makes the two spins' bands the same at every k-point. None of the orders that were searched is one.", "The remaining notes are on the crystal's structure and ground state.", "Only some starts reach its moments, and DFT often gives such a metal moments that the real one lacks, so this one's may not be real."]}}